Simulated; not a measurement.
{"formula": "Hf2BiP", "space_group": "R3m", "property": "orbital make-up of the electronic states", "method": {"name": "r²SCAN, with Löwdin's projections of the states", "program": "our DFT code", "known_error": "In our tests on 61 crystals, our DFT code and VASP agreed within 0.05 eV on a centre and 1 point on a share nine times in ten, but another choice of orbitals often changes a share by 10 to 60% of itself, and typically moves a centre by 0.1 eV, or by 0.3 for an early metal's d and 0.7 for a metal's p."}, "notes": ["Our DFT code projects the states on free atoms' orbitals, made orthogonal by Löwdin's method, and our own script averages over energy, so counts and shares are approximate.", "A shell's centre is the mean energy of the middle 80% of its filled states, over all its element's atoms, and its marks are the means around their 10% and 90% points. Its count includes its share of the bonds, so a formally empty shell has one too.", "Energies are from the Fermi level, and states are counted down to −17 eV. A shell may have gaps between its marks, so its centre is a mean and needn't be a level. Weight in a distant band can pull a mark far out, and the centre too.", "Densities of states are of both spins, and are converged to about 5%, except beside narrow peaks and in dips. Those at the Fermi level are averaged over about 0.1 eV, so beside a steep edge they take in its tail.", "The rest of the states lies in shells that aren't named, such as most elements' outer s, or in no orbital, as between the atoms. Most metals' empty p shells aren't projected on, so their neighbours' counts and shares take in part of that weight.", "These states are calculated without spin–orbit coupling, which would split Bi 6p and Hf 5d."], "caution": "The crystal's structure or ground state is in some doubt; see the notes after the results.", "structure": {"cell": {"a": 3.804, "c": 20.387}, "sites": [["Hf", "3a", 0, 0, 0], ["Hf", "3a", 0, 0, 0.2021], ["Bi", "3a", 0, 0, 0.4338], ["P", "3a", 0, 0, 0.6027]], "relaxed_in": "r²SCAN", "starting_structure": "a calculated one from the Alexandria database"}, "values": {"filled_shells": {"Hf 5d": {"electrons_per_atom": 3.2, "centre_eV": -3.07, "lower_mark_eV": null, "upper_mark_eV": -0.8}, "Bi 6s": {"electrons_per_atom": 1.6, "centre_eV": -11.5, "lower_mark_eV": -12.6, "upper_mark_eV": -9.1}, "Bi 6p": {"electrons_per_atom": 3.6, "centre_eV": -3.1, "lower_mark_eV": -5.5, "upper_mark_eV": -1.1}, "P 3p": {"electrons_per_atom": 3.7, "centre_eV": -4.77, "lower_mark_eV": -6.3, "upper_mark_eV": -3.1}}, "states_at_the_fermi_level_per_eV_per_atom": 0.088, "mean_states_per_eV_per_atom_in_ranges_from_the_fermi_level": {"−1.5 to 0 eV": 0.46, "−0.3 to 0 eV": 0.053, "0 to 0.3 eV": 0.24, "0 to 1.5 eV": 0.52}, "shares_at_the_fermi_level_percent": {"Hf 5d": 83, "Bi 6p": 8, "P 3p": 3, "Bi 6s": 1, "the rest": 6}, "states_at_the_fermi_level_per_eV_per_atom_of_its_element": {"Hf 5d": 0.15, "Bi 6s": 0.002, "Bi 6p": 0.028, "P 3p": 0.01}}, "ground_state": {"method": "r²SCAN", "program": "our DFT code", "energy_above_hull_meV_per_atom": 50, "magnetic_order": "none"}, "notes_on_the_results": {"notes": ["Part of Hf 5d lies far down, among the s bands, which pull its lower mark down to −8.7 eV, so that isn't given as a value.", "Within 1.5 eV of the Fermi level the density of states, per eV and atom and averaged over about 0.1 eV, is highest (0.84) at the upper end of that range. Within 1.5 eV of the Fermi level it is lowest (0.049) at −0.15 eV.", "The remaining notes are on the crystal's structure and ground state.", "The crystal lies 50 meV per atom above another structure of this formula, one built by analogy with a form of Hf₂SbP, in space group P6_3/mmc."]}, "run_times": {"this_property": ["Our DFT code, r²SCAN single point with density of states (4 atoms, 11×11×11 k-mesh, 20×20×20 k-mesh for the density of states): 45 s on 16 vCPUs (Intel Xeon)."]}}